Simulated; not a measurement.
{"formula": "Mn7Pd9", "space_group": "I4/mmm", "property": "vacancy", "of": {"defect": "Pd vacancy", "site": ["Pd", "2b", 0, 0, 0.5], "charge": 0}, "method": {"name": "r²SCAN supercell, relaxed in a fixed cell", "program": "dft", "known_error": "In 25 pure metals the vacancy's energy was 0.3 eV from the measured one on average and up to 1.1 eV off; no alloy or metallic compound was checked, and of magnetic compounds only two oxides, whose O vacancies were 0.3 and 0.9 eV too high."}, "notes": ["It is in a ferrimagnetic supercell of 64 atoms that repeats every 10.9 Å.", "In the compound the chemical potential of Pd is at most its element's, and wherever it is lower, the vacancy costs less by as much.", "An element's sites are numbered in the order in which the structure lists them.", "The remaining notes are on the crystal's structure and ground state.", "r²SCAN can give a metal moments that are too large, or that the real one lacks, and can choose the wrong order.", "r²SCAN's large moments on Mn made several metals' volumes over 5% too large in our tests."], "structure": {"cell": {"a": 8.037, "c": 7.321}, "sites": [["Mn", "2a", 0, 0, 0], ["Mn", "4c", 0, 0.5, 0], ["Mn", "8h", 0.2589, 0.2589, 0], ["Pd", "2b", 0, 0, 0.5], ["Pd", "16n", 0, 0.2518, 0.2399]], "relaxed_in": "r²SCAN", "starting_structure": "a calculated one from the Materials Cloud three-dimensional crystals database, as copied in the data set Massive Atomic Diversity"}, "values": {"formation_energy_with_its_atom_put_in_its_element_eV": 1.55, "the_same_with_no_atom_moved_eV": 1.61, "element_as": "fcc Pd (space group Fm-3m, ferromagnetic in r²SCAN, unlike the real metal; the moments lower it by about 10 meV per atom)", "change_of_net_moment_muB": 0.5}, "ground_state": {"method": "r²SCAN", "program": "dft", "energy_above_hull_meV_per_atom": 0, "magnetic_order": "ferrimagnetic"}, "notes_on_the_results": {"notes": ["Of the sites that DFT relaxed, the cheapest is Pd1.", "Relaxing moves the nearest atoms: 4 Mn by 0.01 Å inwards on average; 8 Pd by 0.04 Å inwards on average.", "A learned potential (PET-OMat) gave DFT its first guesses, and found no other low minimum by pushing the atoms around this vacancy. Also relaxed: Pd2, 0.47 eV higher (its largest move is Mn's 0.10 Å)."]}, "run_times": {"this_property": ["The learned potential PET-OMat, relaxations of a supercell with a vacancy (63 atoms, 2 defect positions): 49 s on 16 vCPUs (AMD EPYC).", "r²SCAN relaxation in a fixed cell, 3 runs (16 k-points, spin-polarised): from 42 s (63 atoms, 4 steps) to 1.8 min (63 atoms, 3 steps) on 16 vCPUs (AMD EPYC), summing to 3.5 min.", "r²SCAN single point, 4 runs (spin-polarised): from 16 s (16 atoms, 576 k-points) to 2.0 min (63 atoms, 144 k-points) on 16 vCPUs (AMD EPYC), summing to 4.2 min.", "r²SCAN single point (16 atoms, 4×4×4 k-mesh, spin-polarised): 10 s on 4 vCPUs (AMD EPYC).", "Together these used 2.3 vCPU-hours.", "Its runs, timed or not, include those on the perfect crystal, but not any shared ones behind its element's energy."]}}